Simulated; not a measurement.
{"formula": "LiBa2ReO6", "space_group": "Fm-3m", "property": "Bader charges", "method": {"name": "r²SCAN, with Bader's analysis of the density", "program": "our DFT code", "known_error": "In our tests on over 100 crystals, our DFT code's and VASP's mean charges of an element differed by 0.01 e in the median, and by about 0.3 e at most, in perchlorates, where our DFT code's match a calculation with all the electrons."}, "notes": ["A Bader charge is not an oxidation state: in a salt it's usually smaller, and in an alloy it also counts how the atoms share the space.", "Our own script averages the atoms' charges, and gives any maximum of the density on a bond between two like atoms of a non-metal or metalloid to those atoms.", "The values leave out spin–orbit coupling.", "The remaining notes are on the crystal's structure and ground state.", "The gap in r²SCAN is typically 20 to 30% too narrow, by our tests."], "values": {"mean_charges_e": {"Li": 0.92, "Ba": 1.62, "Re": 3.06, "O": -1.2}, "mean_basin_volumes_Å3": {"Li": 3.2, "Ba": 21.5, "Re": 8.4, "O": 13.2}}, "structure": {"cell": {"a": 8.123}, "sites": [["Li", "4a", 0, 0, 0], ["Ba", "8c", 0.25, 0.25, 0.25], ["Re", "4b", 0.5, 0.5, 0.5], ["O", "24e", 0.2685, 0, 0]], "relaxed_in": "r²SCAN", "starting_structure": "a calculated one from the Materials Project"}, "ground_state": {"method": "r²SCAN", "program": "our DFT code", "energy_above_hull_meV_per_atom": 0, "magnetic_order": "none"}, "run_times": {"this_property": ["Our DFT code, r²SCAN single point with Bader charges (10 atoms, 7×7×7 k-mesh): 8 s on 4 vCPUs (AMD EPYC)."]}}